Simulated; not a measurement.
{"formula": "CaPtSn3", "space_group": "I4mm", "property": "orbital make-up of the electronic states", "method": {"name": "r²SCAN, with Löwdin's projections of the states", "program": "our DFT code", "known_error": "In our tests on 61 crystals, our DFT code and VASP agreed within 0.05 eV on a centre and 1 point on a share nine times in ten, but another choice of orbitals often changes a share by 10 to 60% of itself, and typically moves a centre by 0.1 eV, or by 0.3 for an early metal's d and 0.7 for a metal's p."}, "notes": ["Our DFT code projects the states on free atoms' orbitals, made orthogonal by Löwdin's method, and our own script averages over energy, so counts and shares are approximate.", "A shell's centre is the mean energy of the middle 80% of its filled states, over all its element's atoms, and its marks are the means around their 10% and 90% points. Its count includes its share of the bonds, so a formally empty shell has one too.", "Energies are from the Fermi level, and states are counted down to −12 eV, or −17 for Sn 5s and Sn 5p. A shell may have gaps between its marks, so its centre is a mean and needn't be a level. Weight in a distant band can pull a mark far out, and the centre too.", "Densities of states are of both spins, and are converged to about 5%, except beside narrow peaks and in dips. Those at the Fermi level are averaged over about 0.1 eV, so beside a steep edge they take in its tail.", "The rest of the states lies in shells that aren't named, such as most elements' outer s, or in no orbital, as between the atoms. Most metals' empty p shells aren't projected on, so their neighbours' counts and shares take in part of that weight.", "The empty d shell of Ca is projected on for the shares, and not for the counts.", "The d shell of Ca is wide enough to take in part of the neighbours' states, so its weight at the Fermi level can be too high.", "These states are calculated without spin–orbit coupling, which would split Pt 5d and Sn 5p.", "The remaining notes are on the crystal's structure and ground state.", "r²SCAN puts grey tin, the reference for Sn, about 0.1 eV per atom too far below white tin, the metal (against the real difference in Mehl et al., arXiv:2010.07168). So a metal's formation energy can be about 0.1 eV too high for each Sn atom, as our fit to measured intermetallics also finds, with a wide scatter. That changes its energy above the hull only where elemental Sn is a competing phase."], "structure": {"cell": {"a": 4.752, "c": 11.318}, "sites": [["Ca", "2a", 0, 0, 0], ["Pt", "2a", 0, 0, 0.3603], ["Sn", "2a", 0, 0, 0.5872], ["Sn", "4b", 0, 0.5, 0.2531]], "relaxed_in": "r²SCAN", "starting_structure": "a guess, made by putting other elements into another crystal's structure, and relaxing or resizing it with learned potentials"}, "values": {"filled_shells": {"Pt 5d": {"electrons_per_atom": 9.1, "centre_eV": -3.94, "lower_mark_eV": -5.4, "upper_mark_eV": -2.2}, "Sn 5s": {"electrons_per_atom": 1.5, "centre_eV": -7.51, "lower_mark_eV": -10.5, "upper_mark_eV": -2.0}, "Sn 5p": {"electrons_per_atom": 2.8, "centre_eV": -3.46, "lower_mark_eV": -7.8, "upper_mark_eV": -0.8}}, "states_at_the_fermi_level_per_eV_per_atom": 0.28, "mean_states_per_eV_per_atom_in_ranges_from_the_fermi_level": {"−1.5 to 0 eV": 0.38, "−0.3 to 0 eV": 0.26, "0 to 0.3 eV": 0.31, "0 to 1.5 eV": 0.43}, "shares_at_the_fermi_level_percent": {"Sn 5p": 59, "Pt 5d": 12, "Ca 3d": 11, "Sn 5s": 10, "the rest": 7}, "states_at_the_fermi_level_per_eV_per_atom_of_its_element": {"Ca 3d": 0.15, "Pt 5d": 0.17, "Sn 5s": 0.047, "Sn 5p": 0.28}}, "ground_state": {"method": "r²SCAN", "program": "our DFT code", "energy_above_hull_meV_per_atom": 86, "magnetic_order": "none"}, "notes_on_the_results": {"notes": ["Within 1.5 eV of the Fermi level the density of states, per eV and atom and averaged over about 0.1 eV, is highest (0.69) at +1.25 eV. Within 1.5 eV of the Fermi level it is lowest (0.25) at +0.60 eV."]}, "run_times": {"this_property": ["Our DFT code, r²SCAN single point with density of states, 2 runs (5 atoms, 8×8×8 k-mesh, 15×15×15 k-mesh for the density of states): 37 to 52 s each on 4 vCPUs (AMD EPYC).", "Of these, the runs added for the analysis of the shells (methods run: r²SCAN) used 2.5 vCPU-minutes.", "Of these, the runs added for the analysis of the Fermi level (methods run: r²SCAN) used 3.5 vCPU-minutes.", "A calculation may also rest on runs that weren't added for it."]}}